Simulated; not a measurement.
{"formula": "Ca2Ir3O9", "space_group": "Im-3", "property": "relaxed structure and formation energy", "method": {"name": "r²SCAN", "program": "Our DFT code, and our DFT code for spin–orbit coupling, in r²SCAN's locally collinear form", "known_error": "On oxides and halides in our tests, it missed measured formation enthalpies by 0.07 eV per atom and volumes by 1% on average. Its competing phases and elements may have used any of our builds. Put on one zero, their energies agreed within 0.13 meV per atom in nine of ten, but about one magnetic run in fifty ended in another state."}, "notes": ["A learned potential took the relaxation's first steps, and DFT finished it. No distortion of lower symmetry was looked for, except any that an order of spins or orbitals brings, so the crystal may be unstable against one.", "The values with spin–orbit coupling rest on a further run, with no atom moved and the spins started along c. All the others leave it out. In our tests on six compounds, our DFT code and VASP differed by 0.01 eV per atom on average in the coupling's effect on the formation energy.", "The hull is built from a list of measured and predicted phases of these elements, in the same method. Most of those were relaxed by a learned potential and then loosely by DFT, which in a few left the potential's cell as it was.", "In our tests the cohesive energies of 22 transition metals missed by 0.4 eV per atom on average, and a compound carries its elements' errors in proportion.", "The states at the Fermi level are averaged over about 0.1 eV.", "A label such as O1 counts that element's sites, in the structure's order.", "The formation energy is relative to fcc Ca, fcc Ir and O₂ molecules.", "Our list of phases has no other structure of this formula, so none was compared.", "Without a U, r²SCAN can turn an insulating oxide or halide with moments into a metal.", "The magnetic orders were compared without spin–orbit coupling, which is strong on Ir, and can change which is lowest.", "r²SCAN can give a metal moments that are too large, or that the real one lacks, and can choose the wrong order."], "caution": "Some of these results are doubtful; see the notes after them.", "structure": {"cell": {"a": 9.231}, "sites": [["Ca", "8c", 0.25, 0.25, 0.25], ["Ir", "12e", 0.1603, 0, 0.5], ["O", "12d", 0.3645, 0, 0], ["O", "24g", 0, 0.3238, 0.2866]], "relaxed_in": "r²SCAN", "before_relaxation": {"source": "a guess, made by putting other elements into another crystal's structure, and relaxing or resizing it with learned potentials", "space_group": "Im-3", "cell": {"a": 9.235}, "sites": [["Ca", "8c", 0.25, 0.25, 0.25], ["Ir", "12e", 0.1602, 0, 0.5], ["O", "12d", 0.3645, 0, 0], ["O", "24g", 0, 0.3276, 0.2878]]}}, "values": {"formation_energy_eV_per_atom": -1.548, "energy_above_hull_meV_per_atom": 65, "cohesive_energy_eV_per_atom": 5.2, "band_gap_eV": 0.0, "states_at_fermi_level_per_eV_per_atom": 0.23, "unenhanced_sommerfeld_coefficient_mJ_per_K2_per_mol_of_atoms": 0.55, "density_g_per_cm3": 6.76, "volume_Å3_per_atom": 14.05, "magnetic_order": "antiferromagnetic", "kind_of_order_is_decided_in_this_method": true, "net_moment_μB_per_formula_unit": 0.0, "formation_energy_with_spin_orbit_eV_per_atom": -1.574, "band_gap_with_spin_orbit_eV": 0.0, "states_at_fermi_level_with_spin_orbit_per_eV_per_atom": 0.5, "dimensions_of_bonding": 3, "is_polar": false, "nearest_neighbours_Å": {"Ir–O": 1.94, "Ca–O": 2.43}, "neighbours": {"Ca": "6 O at 2.43 Å", "Ir": "6 O (2 at 1.94, 2 at 1.98 and 2 at 2.00 Å) [IrO₆ octahedron, angles 80 to 109°]", "O1": "2 Ir at 1.94 Å (100° apart)", "O2": "2 Ir at 1.98 and 2.00 Å (121° apart) and 2 Ca at 2.43 Å"}, "shortest_distances_of_other_pairs_Å": {"Ir–Ir": 2.96, "Ca–Ir": 3.37}, "lowest_mixture_of_other_formulas": [{"formula": "Ca2Ir2O7", "space_group": "Fd-3m", "share_of_atoms": 0.786, "formation_energy_eV_per_atom": -1.795, "structure_is_from": "Alexandria"}, {"formula": "IrO2", "space_group": "P4_2/mnm", "share_of_atoms": 0.214, "formation_energy_eV_per_atom": -0.949, "structure_is_from": "the Materials Project"}], "energy_above_that_mixture_meV_per_atom": 65}, "notes_on_the_results": {"notes": ["Through its 6 O, Ca shares edges with 6 Ir, and corners with 6 Ca (Ca–O–Ca 144°). Through its 6 O, Ir shares edges with 4 Ca and 1 Ir, and corners with 4 Ir (Ir–O–Ir 121°).", "The relaxed crystal is itself among the listed phases, one built by analogy with a form of Ba₂Ir₃O₉.", "In its magnetic order, a distortion shifts atoms by up to 0.01 Å, which is averaged out in the structure that is given.", "Spin–orbit coupling's change in the states at the Fermi level is so large that it may come from a sharp peak in the density of states, and is then unreliable.", "Spin–orbit coupling takes its largest spin moment from 0.60 to 0.28 μB.", "The run with the coupling was started afresh, and also from larger moments. The starts ended within 0.1 meV per atom of each other, and the first is given.", "With spin–orbit coupling, Ir's spin density can point many ways within each atom, and r²SCAN has no unique form for that. The run with it takes the locally collinear form, which follows the spin's direction at each point. The gap and Ir's spin can depend strongly on that choice, and on the code. The projected form, which is our DFT code's default and takes only the spin along one axis, tends to give narrower gaps, and the multicollinear form wider ones. None is known to be the most accurate. We haven't tested this form's energies or densities of states against another code."]}, "run_times": {"relaxation_and_ground_state": ["The learned potential PET-MAD, first guess at the structure, which DFT may not use (28 atoms): 11 s on 4 vCPUs (Intel Xeon).", "Our DFT code, r²SCAN single point, 2 runs (28 atoms): 13 s (5×5×5 k-mesh, light settings) and 22 s (3×3×3 k-mesh, spin-polarised) on 4 vCPUs (AMD EPYC).", "Our DFT code, r²SCAN single point, 14 runs (spin-polarised): from 10 s (28 atoms, 108 k-points, light settings) to 65 s (28 atoms, 5×5×5 k-mesh, light settings) on 16 vCPUs (AMD EPYC), summing to 7.1 min.", "Our DFT code, r²SCAN relaxation, 5 runs (spin-polarised): from 16 s (28 atoms, 5×5×5 k-mesh, 6 steps) to 3.1 min (56 atoms, 128 k-points, 6 steps) on 16 vCPUs, summing to 6.3 min.", "Our DFT code, r²SCAN single point with band energies (56 atoms, 128 k-points, bands at 84 k-points, spin-polarised): 3.1 min on 16 vCPUs (AMD EPYC).", "Our DFT code, r²SCAN single point (56 atoms, 36 k-points, with the density of states on a finer mesh, spin-polarised): 94 s on 16 vCPUs (Intel Xeon).", "Our DFT code, r²SCAN+SOC single point, 2 runs (56 atoms, 36 k-points, with the density of states on a finer mesh): 35 to 67 min each on 16 vCPUs (Intel Xeon).", "Together these used 32 vCPU-hours."]}}